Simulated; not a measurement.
{"formula": "Y3NbO7", "space_group": "P-1", "property": "Seebeck coefficient against doping and temperature", "of": {"carriers": "holes"}, "method": {"name": "Boltzmann equation at a constant relaxation time, on r²SCAN's bands with spin–orbit coupling", "program": "The DFT code and BoltzTraP2 26.3.1"}, "notes": ["BoltzTraP2 interpolated the bands from 272 k-points that symmetry leaves distinct, and misses further points near the edges by about 1 meV.", "Each mass is that of one parabolic band with as many holes and the same conductivity or Seebeck coefficient.", "The values without an axis are for grains of all orientations side by side. In so low a symmetry the axes are the conductivity's principal ones, which are found anew at each doping and temperature.", "While one sign of carrier conducts, the coefficient depends on how the relaxation time changes with energy, and not on its length. The second set of values has scattering in proportion to the density of states, which in doped crystals missed measurements by more, nearly always falling short, and sometimes had the wrong sign.", "Doping only moves the Fermi level in the static crystal's bands, which is crude at 10²¹ per cm³. Phonon drag and polarons are left out, and whether the crystal can be so doped or so heated isn't calculated.", "The remaining notes are on the crystal's structure and ground state.", "In a wide-gap oxide of Ti, V, Nb, Ta, Mo or W, the gap in r²SCAN is typically 0 to 15% below the measured edge of absorption, by our tests."], "caution": "Some of these results are doubtful; see the notes after them.", "structure": {"cell": {"a": 6.328, "b": 6.446, "c": 7.542, "alpha": 73.21, "beta": 89.73, "gamma": 82.41}, "sites": [["Y", "2i", 0.2639, 0.4577, 0.3912], ["Y", "2i", 0.2634, 0.4631, 0.8838], ["Y", "2i", 0.4546, 0.993, 0.2499], ["Nb", "1a", 0, 0, 0], ["Nb", "1b", 0, 0, 0.5], ["O", "2i", 0.0745, 0.6672, 0.6053], ["O", "2i", 0.0785, 0.6774, 0.0528], ["O", "2i", 0.0877, 0.9574, 0.2617], ["O", "2i", 0.2904, 0.0683, 0.5174], ["O", "2i", 0.2914, 0.0711, 0.9494], ["O", "2i", 0.4427, 0.3476, 0.1649], ["O", "2i", 0.4602, 0.3608, 0.6594]], "relaxed_in": "r²SCAN", "starting_structure": "a guess, made by putting other elements into another crystal's structure, and relaxing or resizing it with learned potentials"}, "values": {"net_doping_per_cm3": [1e+18, 1e+19, 1e+20, 1e+21], "seebeck_coefficient_microvolt_per_K": {"300 K": [690, 492, 298, 124], "600 K": [784, 586, 388, 197], "900 K": [829, 631, 432, 237]}, "seebeck_coefficient_with_scattering_by_density_of_states_microvolt_per_K": {"300 K": [610, 412, 217, 48], "600 K": [725, 527, 330, 147], "900 K": [789, 591, 394, 204]}, "seebeck_coefficient_by_axis_microvolt_per_K": {"best conducting": {"300 K": [683, 485, 290, 115], "600 K": [774, 575, 378, 186], "900 K": [816, 617, 419, 223]}, "second": {"300 K": [686, 488, 294, 125], "600 K": [800, 602, 405, 222], "900 K": [860, 662, 464, 269]}, "third": {"300 K": [744, 546, 349, 162], "600 K": [806, 607, 408, 203], "900 K": [829, 631, 433, 235]}}, "conductivity_over_relaxation_time_1e18_per_ohm_m_s": {"300 K": [0.0074, 0.074, 0.71, 5.1], "600 K": [0.0038, 0.038, 0.38, 3.3], "900 K": [0.0028, 0.028, 0.27, 2.5]}, "conductivity_over_relaxation_time_by_axis_1e18_per_ohm_m_s": {"best conducting": {"300 K": [0.015, 0.15, 1.4, 9.8], "600 K": [0.0072, 0.072, 0.71, 6.0], "900 K": [0.0049, 0.049, 0.49, 4.4]}, "second": {"300 K": [0.0049, 0.049, 0.47, 3.4], "600 K": [0.0026, 0.026, 0.26, 2.3], "900 K": [0.0021, 0.021, 0.21, 2.0]}, "third": {"300 K": [0.0024, 0.024, 0.24, 2.0], "600 K": [0.0018, 0.017, 0.17, 1.5], "900 K": [0.0013, 0.013, 0.13, 1.2]}}, "fermi_level_below_the_valence_band_top_eV": {"300 K": [-0.15, -0.09, -0.03, 0.04], "600 K": [-0.37, -0.25, -0.13, -0.01], "900 K": [-0.61, -0.43, -0.25, -0.07]}, "conductivity_mass_in_electron_masses": {"300 K": [3.8, 3.8, 4.0, 5.5], "600 K": [7.3, 7.3, 7.4, 8.6], "900 K": [10, 10, 10, 11]}, "seebeck_mass_in_electron_masses": {"300 K": [4.6, 4.6, 4.6, 4.7], "600 K": [4.8, 4.8, 4.8, 4.7], "900 K": [4.5, 4.5, 4.5, 4.4]}, "highest_power_factor_over_relaxation_time_1e10_W_per_m_K2_s": {"300 K": 8.9, "600 K": 13, "900 K": 14}, "doping_at_that_power_factor_per_cm3": {"300 K": 5e+20, "600 K": 1e+21, "900 K": 1e+21}, "seebeck_coefficient_at_that_power_factor_microvolt_per_K": {"300 K": 177, "600 K": 197, "900 K": 237}, "gap_of_these_bands_eV": 3.4}, "ground_state": {"method": "r²SCAN", "program": "dft", "energy_above_hull_meV_per_atom": 7, "magnetic_order": "none"}, "notes_on_the_results": {"notes": ["The bands have a gap of 3.40 eV, against a gap of 3.41 eV without spin–orbit coupling.", "Within 0.3 eV of their top, the valence bands have maxima at Γ (one valley), at a point near k = (0.43, 0.22, −0.17) (2 valleys, 0.03 eV lower), at a point near k = (0.42, 0.33, −0.27) (2 valleys, 0.12 eV lower), at Γ (one valley, 0.24 eV lower) and further off at other points. Here k is in the reciprocal axes of the conventional cell. Valleys with a barrier of under 15 meV between them count as one.", "The highest power factor is sought among the dopings of 10¹⁷ to 10²¹ per cm³ that give the coefficient the carriers' own sign, and leave the Fermi level within 0.5 eV of the gap. At 600 and 900 K it is still rising at one of those limits."], "on_the_method": {"known_error": "In our only tests with gaps over 1 eV in r²SCAN, on three oxides and TiCoSb, whose gaps reach 2.2 eV, it fell short of all 14 measured coefficients, typically by a third."}}, "run_times": {"this_property": ["r²SCAN+SOC single point with band energies, 3 runs (22 atoms, 36 k-points): from 52 s (bands at 113 k-points) to 61 s (bands at 74 k-points) on 16 vCPUs (AMD EPYC), summing to 2.8 min.", "BoltzTraP2, band interpolation and Boltzmann transport (22 atoms, 21 bands, 272 irreducible k-points): 5 s on 4 vCPUs (Intel Xeon).", "BoltzTraP2, band interpolation and search for valleys (22 atoms, 21 bands, 272 irreducible k-points): 2 s on 4 vCPUs (Intel Xeon).", "Together these used 45 vCPU-minutes."]}}